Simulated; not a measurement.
{"formula": "USbTe", "space_group": "P4/nmm", "property": "Bader charges", "method": {"name": "r²SCAN+rVV10, with Bader's analysis of the density", "program": "our DFT code", "known_error": "In our tests on over 100 crystals, our DFT code's and VASP's mean charges of an element differed by 0.01 e in the median, and by about 0.3 e at most, in perchlorates, where our DFT code's match a calculation with all the electrons."}, "notes": ["A Bader charge is not an oxidation state: in a salt it's usually smaller, and in an alloy it also counts how the atoms share the space.", "Our own script averages the atoms' charges, and gives any maximum of the density on a bond between two like atoms of a non-metal or metalloid to those atoms.", "Electrons between the atoms, as in an electride, count as an atom's unless the density has a maximum there.", "The values leave out spin–orbit coupling.", "The remaining notes are on the crystal's structure and ground state.", "A partly filled 5f shell has several states in r²SCAN, and a calculation can end in one that is up to 0.1 eV per atom above the lowest, with another gap and another ranking of the magnetic orders. In our tests, r²SCAN's volumes for metals with moments on uranium ran from 4% too small to 7% too large.", "DFT can miss strong correlation in the 5f bands of uranium, so the real states at the Fermi level may be quite different.", "r²SCAN+rVV10 can give a metal moments that are too large, or that the real one lacks, and can choose the wrong order."], "caution": "The crystal's structure or ground state is in some doubt; see the notes after the results.", "values": {"mean_charges_e": {"U": 1.6, "Sb": -0.54, "Te": -1.06}, "mean_basin_volumes_Å3": {"U": 22.6, "Sb": 28.6, "Te": 35.2}}, "structure": {"origin_choice": 2, "cell": {"a": 4.32, "c": 9.262}, "sites": [["U", "2c", 0.25, 0.25, 0.27], ["Sb", "2a", 0.75, 0.25, 0], ["Te", "2c", 0.25, 0.25, 0.6273]], "relaxed_in": "r²SCAN+rVV10", "starting_structure": "a measured one from the Crystallography Open Database"}, "ground_state": {"method": "r²SCAN+rVV10", "program": "our DFT code", "energy_above_hull_meV_per_atom": 0, "magnetic_order": "ferromagnetic", "kind_of_order_is_decided_in_this_method": false}, "notes_on_the_results": {"notes": ["The remaining notes are on the crystal's structure and ground state.", "Only estimates put some other structures of this formula higher, so one may still be lower. They rest partly on a stored DFT result in our DFT code's r²SCAN, shifted by a fit to the scale of our DFT code's r²SCAN+rVV10, and partly on a structure that a learned potential relaxed, and DFT didn't.", "The ground state's moments on uranium are the spins alone, without the orbital moments that spin–orbit coupling brings. The real moments on uranium, and their order, may be quite different, and in many such metals they vanish.", "The magnetic order is undecided, since the lowest states are too close to rank with confidence."]}, "run_times": {"this_property": ["Our DFT code, r²SCAN+rVV10 single point with Bader charges (6 atoms, 512 k-points, spin-polarised): 97 s on 4 vCPUs (AMD EPYC)."]}}